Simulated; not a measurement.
{"formula": "CuAsS", "space_group": "Pnma", "property": "vacancy", "of": {"defect": "S vacancy", "charge": 0}, "method": {"name": "r²SCAN supercell, relaxed in a fixed cell", "program": "dft", "known_error": "In 25 pure metals the vacancy's energy was 0.3 eV from the measured one on average and up to 1.1 eV off; no alloy or metallic compound was checked, and of magnetic compounds only two oxides, whose O vacancies were 0.3 and 0.9 eV too high."}, "notes": ["It is in a supercell of 48 atoms that repeats every 9.3 Å.", "In the compound the chemical potential of S is at most its element's, and wherever it is lower, the vacancy costs less by as much.", "The remaining notes are on the crystal's structure and ground state.", "r²SCAN puts Cu's and Ag's filled d levels too high, so such a compound's gap is typically 0.6 to 1.1 eV too narrow, and can close."], "structure": {"cell": {"a": 11.34, "b": 3.77, "c": 5.41}, "sites": [["Cu", "4c", 0.1741, 0.25, 0.0672], ["As", "4c", 0.0134, 0.25, 0.3487], ["S", "4c", 0.3318, 0.25, 0.3273]], "relaxed_in": "r²SCAN", "starting_structure": "a measured one from the Crystallography Open Database"}, "values": {"formation_energy_with_its_atom_put_in_its_element_eV": 1.94, "the_same_with_no_atom_moved_eV": 2.58, "element_as": "orthorhombic S₈ (space group Fddd)", "change_of_net_moment_muB": 0.0}, "ground_state": {"method": "r²SCAN", "program": "dft", "energy_above_hull_meV_per_atom": 0, "magnetic_order": "none"}, "notes_on_the_results": {"notes": ["Relaxing moves the nearest atoms: 1 As by 0.37 Å inwards; 3 Cu by 0.38 to 0.49 Å outwards. The distances that shorten by 0.4 Å or more, to under 3.6 Å, are 4 Cu–Cu from 3.74 to 3.33 Å.", "A learned potential (PET-OMat) gave DFT its first guess. It also pushed the atoms around this vacancy to look for other minima, and the lowest that it reached in that way led DFT to a higher form. From the undistorted crystal, DFT reached the same energy. Also relaxed: the same site from a pushed guess, 0.23 eV higher (its largest move is Cu's 0.81 Å and its shortest new contact is As–Cu at 2.54 Å)."]}, "run_times": {"this_property": ["The learned potential PET-OMat, relaxations of a supercell with a vacancy (47 atoms, 1 defect position): 43 s on 16 vCPUs (AMD EPYC).", "r²SCAN relaxation in a fixed cell, 4 runs (16 k-points): from 40 s (47 atoms, 6 steps) to 55 s (47 atoms, 7 steps) on 16 vCPUs (AMD EPYC), summing to 3.1 min.", "r²SCAN single point, 9 runs: from 18 s (12 atoms, 720 k-points) to 2.1 min (47 atoms, 180 k-points) on 16 vCPUs (AMD EPYC), summing to 7.8 min.", "r²SCAN single point (12 atoms, 64 k-points): 10 s on 4 vCPUs (AMD EPYC).", "Together these used 3.1 vCPU-hours.", "Its runs, timed or not, include those on the perfect crystal, but not any shared ones behind its element's energy."]}}